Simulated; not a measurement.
{"series": "CH3CH2CHCH2* → CH3CHCHCH2* + H*, on the clean faces of conductors", "what_changes": "the face", "about": "These values are gathered from the members' own records, and the series may have further members that aren't given here. A pair of members is compared in the methods that have both. The methods disagree on it if two put it in opposite orders, each by more than any stated margin, and it's otherwise too close to tell if one is within that margin. Signs are counted likewise. A percentage is null where the mean size is within the margin. Agreement between methods doesn't show that they're right.", "quantities": [{"quantity": "the reaction's energy, in eV", "methods_and_checks": ["Plane-wave PAW DFT. rev-vdW-DF2 made the structures and vibrations, from starts that learned potentials proposed, and r²SCAN+rVV10, optB88-vdW and RPBE are single points on those structures. optB88-vdW is close kin to rev-vdW-DF2, so their agreement shows little, and RPBE has no dispersion, so it binds large fragments too weakly. A star marks what is adsorbed. Each fragment is alone in its cell on a clean face, where a film that grows is crowded and rough. Energies are electronic, with no zero-point energy unless they say so. Against 9 binding energies of H, O and small molecules on Ru, Rh and Ir, derived from measurements, the mean absolute error was 0.33 eV (29% of the mean size) in rev-vdW-DF2, 0.49 (43%) in r²SCAN+rVV10, 0.33 (29%) in optB88-vdW and 0.29 (25%) in RPBE. In rev-vdW-DF2, all of them were too strong. RPBE's error is mostly that of NH₃ and two alkanes, which it binds too weakly or not at all. In rev-vdW-DF2, 7 differences between them of over 0.2 eV (0.61 on average) were 25% off, and 100% had the right sign. So rev-vdW-DF2 missed our pass mark (0.2 eV and 25%, with differences under 50% off and 85% right in sign). Trends between faces are barely tested. No measured case had a halogen, a precursor or a large ligand, or was on Mo or a compound."], "members": [{"member": "Ir(100)", "rev-vdW-DF2": -0.62, "r²SCAN+rVV10": -0.77, "optB88-vdW": -0.55, "RPBE": -0.46}, {"member": "Ir(111)", "rev-vdW-DF2": -0.49, "r²SCAN+rVV10": -0.65, "optB88-vdW": -0.42, "RPBE": -0.18}, {"member": "Ir(211)", "rev-vdW-DF2": -0.85, "r²SCAN+rVV10": -1.02, "optB88-vdW": -0.77, "RPBE": -0.8}, {"member": "Mo(110)", "rev-vdW-DF2": -0.6, "r²SCAN+rVV10": -0.68, "optB88-vdW": -0.5, "RPBE": -0.37}, {"member": "Rh(100)", "rev-vdW-DF2": -0.5, "r²SCAN+rVV10": -0.61, "optB88-vdW": -0.45, "RPBE": -0.36}, {"member": "Rh(111)", "rev-vdW-DF2": -0.49, "r²SCAN+rVV10": -0.54, "optB88-vdW": -0.48, "RPBE": -0.38}, {"member": "Rh(211)", "rev-vdW-DF2": -0.55, "r²SCAN+rVV10": -0.6, "optB88-vdW": -0.54, "RPBE": -0.44}, {"member": "Ru(0001)", "rev-vdW-DF2": -0.39, "r²SCAN+rVV10": -0.43, "optB88-vdW": -0.36, "RPBE": -0.23}, {"member": "Ru(10-11)", "rev-vdW-DF2": -0.59, "r²SCAN+rVV10": -0.7, "optB88-vdW": -0.49, "RPBE": -0.37}, {"member": "Ru(10-15)", "rev-vdW-DF2": -0.57, "r²SCAN+rVV10": -0.61, "optB88-vdW": -0.57, "RPBE": -0.52}], "agreement": {"margin": 0.05, "all methods but RPBE": {"on_each_member's_sign": {"agree": 10, "disagree": 0}, "on_each_pair's_order": {"agree": 22, "disagree": 3, "too_close_to_tell": 20}}, "all methods": {"on_each_member's_sign": {"agree": 10, "disagree": 0}, "on_each_pair's_order": {"agree": 21, "disagree": 6, "too_close_to_tell": 18}}, "r²SCAN+rVV10 against rev-vdW-DF2": {"on_each_member's_sign": {"agree": 10, "disagree": 0}, "on_each_pair's_order": {"agree": 27, "disagree": 0, "too_close_to_tell": 18}, "mean_difference": -0.096, "mean_absolute_difference_as_percent_of_the_mean_size": 17.0, "mean_absolute_difference_in_changes_between_members_as_percent_of_their_mean_size": 46.2}, "optB88-vdW against rev-vdW-DF2": {"on_each_member's_sign": {"agree": 10, "disagree": 0}, "on_each_pair's_order": {"agree": 27, "disagree": 0, "too_close_to_tell": 18}, "mean_difference": 0.052, "mean_absolute_difference_as_percent_of_the_mean_size": 9.2, "mean_absolute_difference_in_changes_between_members_as_percent_of_their_mean_size": 34.3}, "RPBE against rev-vdW-DF2": {"on_each_member's_sign": {"agree": 10, "disagree": 0}, "on_each_pair's_order": {"agree": 26, "disagree": 0, "too_close_to_tell": 19}, "mean_difference": 0.154, "mean_absolute_difference_as_percent_of_the_mean_size": 27.3, "mean_absolute_difference_in_changes_between_members_as_percent_of_their_mean_size": 73.3}}}, {"quantity": "the barrier, as the rise from the reactants to the highest of them, the top and the products, in eV", "methods_and_checks": ["Plane-wave PAW DFT. rev-vdW-DF2 made the structures and vibrations, from starts that learned potentials proposed, and r²SCAN+rVV10, optB88-vdW and RPBE are single points on those structures. optB88-vdW is close kin to rev-vdW-DF2, so their agreement shows little, and RPBE has no dispersion, so it binds large fragments too weakly. A star marks what is adsorbed. Each fragment is alone in its cell on a clean face, where a film that grows is crowded and rough. Energies are electronic, with no zero-point energy unless they say so. Against 15 barriers of small molecules on Ru, Rh, Ir and NiAl, derived from measurements (three are those of functionals that match molecular beams, one of them RPBE), the mean absolute error was 0.41 eV (46% of the mean size) in rev-vdW-DF2, 0.50 (55%) in r²SCAN+rVV10, 0.35 (39%) in optB88-vdW and 0.16 (18%) in RPBE. On average rev-vdW-DF2 put the 7 from the gas 0.56 eV (77%) too low, the 5 splittings on the surface 0.29 eV (31%) too low and the 3 recombinations 0.28 eV (22%) too high. In rev-vdW-DF2, 29 differences between them of over 0.2 eV (0.87 on average) were 58% off, and 86% had the right sign. So rev-vdW-DF2 missed our pass mark (0.2 eV and 25%, with differences under 50% off and 85% right in sign). RPBE met it. Trends between faces are barely tested. No measured case had a halogen, a precursor or a large ligand, or was on Mo or a silicide."], "members": [{"member": "Ir(100)", "rev-vdW-DF2": 0.29, "r²SCAN+rVV10": 0.25, "optB88-vdW": 0.38, "RPBE": 0.42}, {"member": "Ir(111)", "rev-vdW-DF2": 0.45, "r²SCAN+rVV10": 0.35, "optB88-vdW": 0.56, "RPBE": 0.69}, {"member": "Ir(211)", "rev-vdW-DF2": 0.12, "r²SCAN+rVV10": 0.05, "optB88-vdW": 0.21, "RPBE": 0.14}, {"member": "Mo(110)", "rev-vdW-DF2": 0.37, "r²SCAN+rVV10": 0.39, "optB88-vdW": 0.42, "RPBE": 0.43}, {"member": "Rh(100)", "rev-vdW-DF2": 0.17, "r²SCAN+rVV10": 0.14, "optB88-vdW": 0.24, "RPBE": 0.21}, {"member": "Rh(111)", "rev-vdW-DF2": 0.28, "r²SCAN+rVV10": 0.29, "optB88-vdW": 0.3, "RPBE": 0.33}, {"member": "Rh(211)", "rev-vdW-DF2": 0.12, "r²SCAN+rVV10": 0.15, "optB88-vdW": 0.15, "RPBE": 0.16}, {"member": "Ru(0001)", "rev-vdW-DF2": 0.36, "r²SCAN+rVV10": 0.37, "optB88-vdW": 0.39, "RPBE": 0.45}, {"member": "Ru(10-11)", "rev-vdW-DF2": 0.13, "r²SCAN+rVV10": 0.13, "optB88-vdW": 0.19, "RPBE": 0.22}, {"member": "Ru(10-15)", "rev-vdW-DF2": 0.17, "r²SCAN+rVV10": 0.21, "optB88-vdW": 0.19, "RPBE": 0.17}], "agreement": {"margin": 0.05, "all methods but RPBE": {"on_each_member's_sign": {"agree": 9, "disagree": 0, "too_close_to_tell": 1}, "on_each_pair's_order": {"agree": 28, "disagree": 1, "too_close_to_tell": 16}}, "all methods": {"on_each_member's_sign": {"agree": 9, "disagree": 0, "too_close_to_tell": 1}, "on_each_pair's_order": {"agree": 28, "disagree": 1, "too_close_to_tell": 16}}, "r²SCAN+rVV10 against rev-vdW-DF2": {"on_each_member's_sign": {"agree": 9, "disagree": 0, "too_close_to_tell": 1}, "on_each_pair's_order": {"agree": 30, "disagree": 0, "too_close_to_tell": 15}, "mean_difference": -0.013, "mean_absolute_difference_as_percent_of_the_mean_size": 14.2, "mean_absolute_difference_in_changes_between_members_as_percent_of_their_mean_size": 37.7}, "optB88-vdW against rev-vdW-DF2": {"on_each_member's_sign": {"agree": 10, "disagree": 0}, "on_each_pair's_order": {"agree": 31, "disagree": 0, "too_close_to_tell": 14}, "mean_difference": 0.057, "mean_absolute_difference_as_percent_of_the_mean_size": 23.2, "mean_absolute_difference_in_changes_between_members_as_percent_of_their_mean_size": 27.3}, "RPBE against rev-vdW-DF2": {"on_each_member's_sign": {"agree": 10, "disagree": 0}, "on_each_pair's_order": {"agree": 31, "disagree": 0, "too_close_to_tell": 14}, "mean_difference": 0.076, "mean_absolute_difference_as_percent_of_the_mean_size": 30.9, "mean_absolute_difference_in_changes_between_members_as_percent_of_their_mean_size": 52.7}}}]}